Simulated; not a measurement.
{"formula": "LaTiNbO6", "space_group": "C2", "property": "Pockels effect", "method": {"name": "r²SCAN perturbation theory for χ⁽²⁾, the Raman tensors, the Born charges and the vibrations at Γ, in a clamped cell at 0 K and at low optical frequency", "program": "The DFT code, with our own scripts for combining those by Veithen, Gonze and Ghosez's formula", "known_error": "In our tests on ten bulk crystals with gaps over 1.5 eV in r²SCAN, a main entry was typically 16% from the measured one and 0.6 to 1.3 times it, but three or four times off against films of AlN and GaN, and other entries were rougher."}, "notes": ["r is in Voigt's notation, with x along a, y along b and z normal to both. Symmetry gives the entries that aren't listed, and all change sign in the inverted crystal.", "Each largest value is over all polarisations of the light and directions of the field. The field's sense, which isn't given, is the one that makes r positive, and its parts' signs follow that.", "A field E changes the refractive index n by −n³rE/2.", "The electrons' and the ions' parts are given for the six largest entries only.", "The remaining notes are on the crystal's structure and ground state.", "In a wide-gap oxide of Ti, V, Nb, Ta, Mo or W, the gap in r²SCAN is typically 0 to 15% below the measured edge of absorption, by our tests."], "values": {"largest_r_pm_per_V": 1.58, "largest_n3r_pm_per_V": 17.1, "largest_n3r_over_the_permittivity_along_the_field_pm_per_V": 0.52, "of_the_largest_r": {"light_polarised": "at θ = 61° from z and φ = 180° from x", "field": "along b", "electrons_part_pm_per_V": 0.17, "ions_part_pm_per_V": 1.41, "clamped_permittivity_along_the_field": 33.4, "vibrations_that_give_most": [{"frequency_cm-1": 339, "part_pm_per_V": 0.86, "kinetic_energy": "63% on O and 30% on Ti"}, {"frequency_cm-1": 204, "part_pm_per_V": -0.54, "kinetic_energy": "93% on O"}, {"frequency_cm-1": 209, "part_pm_per_V": 0.54, "kinetic_energy": "84% on O and 12% on Nb"}]}, "of_the_largest_n3r_over_the_permittivity": {"light_polarised": "at θ = 53° from z and φ = 140° from x", "field": "at θ = 75° from z and φ = 135° from x", "refractive_index": 2.257, "r_pm_per_V": 1.31, "electrons_part_pm_per_V": 0.22, "ions_part_pm_per_V": 1.1, "clamped_permittivity_along_the_field": 28.8}, "r_pm_per_V": {"r12": -1.09, "r52": 0.88, "r43": -0.72, "r41": 0.71, "r22": -0.55, "r63": 0.26, "r61": -0.09, "r32": 0.02}, "electrons_parts_pm_per_V": {"r12": -0.09, "r52": 0.07, "r43": -0.17, "r41": 0.08, "r22": -0.03, "r63": 0.08}, "ions_parts_pm_per_V": {"r12": -1.0, "r52": 0.8, "r43": -0.55, "r41": 0.63, "r22": -0.52, "r63": 0.18}, "refractive_indices_for_light_polarised": {"at θ = 61° from z and φ = 0° from x": 2.016, "along b": 2.251, "at θ = 29° from z and φ = 180° from x": 2.283}}, "structure": {"cell": {"a": 11.191, "b": 8.858, "c": 5.273, "beta": 115.06}, "sites": [["La", "2a", 0, 0, 0], ["La", "2b", 0, 0.3796, 0.5], ["Ti", "4c", 0.236, 0.6059, 0.2023], ["Nb", "4c", 0.2304, 0.77, 0.6955], ["O", "4c", 0.1411, 0.6063, 0.7931], ["O", "4c", 0.1406, 0.1498, 0.4041], ["O", "4c", 0.141, 0.2279, 0.9029], ["O", "4c", 0.1406, 0.7678, 0.2865], ["O", "4c", 0.1404, 0.9343, 0.7724], ["O", "4c", 0.1462, 0.4467, 0.2785]], "relaxed_in": "r²SCAN", "starting_structure": "a calculated one from the Materials Project"}, "ground_state": {"method": "r²SCAN", "program": "dft", "energy_above_hull_meV_per_atom": 14, "magnetic_order": "none"}, "notes_on_the_results": {"notes": ["The electrons' response keeps r²SCAN's own gap, which is about 3.8 eV on its k-mesh, though a mesh can miss the band edges. The cell is clamped, as above its acoustic resonances, so the part that a piezoelectric strain adds is left out.", "The product n³r is largest for about the same light and field as r.", "The remaining notes are on the crystal's structure and ground state.", "The crystal lies 14 meV per atom above another structure of this formula, one from the Materials Project in space group Pna2_1."]}, "run_times": {"this_property": ["r²SCAN DFPT Raman tensors and χ⁽²⁾ with their ground state (18 atoms, 3×3×3 k-mesh, 36-point k-mesh for the density and further k-points of its own for the field's response): 45 s on 16 vCPUs (AMD EPYC).", "r²SCAN DFPT Γ-point phonons, permittivity and Born charges with their ground state (18 atoms, 45 k-points, further k-points of its own for the field's response): 37 s on 16 vCPUs (AMD EPYC).", "Together these used 22 vCPU-minutes."]}}